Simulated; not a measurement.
{"material": "amorphous Sb₁₅Si₁₄Se₇₁", "nominal_atomic_percent": {"Sb": 15.0, "Se": 71.0, "Si": 14.0}, "how_its_cells_were_made": "A learned potential (a NEP) cooled 6 melts of about 100 atoms (starting temperature 1200 K) at 0.7 K/ps, under 0.3 GPa, and another, PET-MAD, annealed them. VASP, in r²SCAN+rVV10 without spin, then relaxed each glass's atoms and volume at 0 K. The melts were cooled under a load, which was chosen to bring six trial glasses near their measured densities. So fast a quench leaves more disorder than a real glass has, and the composition may really crystallise or unmix.", "cell": "Number 3 of 6. One cell's values scatter about the glass's.", "atoms_in_the_cell": {"Sb": 14, "Se": 69, "Si": 14}, "structure": {"method": "A learned potential's quench, last relaxed in r²SCAN+rVV10 by our DFT code.", "cubic_cell_side_angstrom": 14.385, "positions_angstrom": {"Sb": [[6.12, 0.54, 3.66], [13.08, 3.97, 10.07], [3.46, 8.89, 12.05], [4.7, 11.64, 9.17], [14.02, 0.53, 5.69], [11.74, 13.01, 10.3], [7.43, 9.61, 4.01], [10.82, 3.55, 13.14], [4.87, 1.6, 10.02], [5.41, 3.87, 2.19], [3.43, 7.2, 9.1], [1.66, 11.74, 13.11], [8.17, 0.69, 12.84], [2.21, 4.06, 11.73]], "Se": [[11.58, 10.27, 2.48], [12.69, 5.01, 6.45], [6.07, 9.02, 10.31], [13.11, 9.76, 12.32], [13.57, 8.61, 5.28], [13.07, 11.42, 8.68], [6.97, 5.48, 9.99], [7.81, 3.36, 3.17], [4.99, 6.94, 0.2], [11.7, 0.75, 6.92], [10.47, 3.91, 9.9], [7.22, 0.59, 6.07], [1.85, 5.22, 9.33], [5.04, 5.93, 3.75], [8.08, 4.47, 6.82], [4.68, 3.21, 7.98], [12.48, 0.87, 9.11], [11.06, 13.94, 3.48], [4.0, 13.97, 7.98], [0.88, 2.38, 7.04], [13.42, 3.04, 12.45], [10.42, 7.25, 4.58], [6.51, 11.46, 7.32], [12.79, 6.54, 10.73], [1.58, 10.26, 10.93], [7.5, 1.77, 9.6], [7.92, 7.88, 2.08], [6.72, 8.02, 7.32], [8.11, 11.84, 2.86], [13.64, 2.42, 3.86], [9.16, 12.47, 12.82], [3.33, 13.39, 11.85], [10.44, 10.9, 5.74], [8.3, 0.35, 1.03], [4.88, 13.89, 0.87], [1.69, 1.83, 10.28], [1.54, 14.31, 2.83], [10.68, 1.05, 12.46], [4.76, 3.79, 11.87], [6.22, 12.79, 10.97], [9.52, 12.56, 9.0], [10.69, 7.52, 13.76], [2.75, 9.94, 6.66], [9.97, 7.42, 8.56], [4.62, 12.95, 4.53], [1.18, 11.62, 6.21], [8.17, 9.61, 11.02], [2.85, 12.9, 1.34], [14.16, 13.68, 12.55], [4.5, 1.65, 13.88], [4.17, 2.29, 3.82], [3.76, 10.32, 14.11], [12.42, 13.72, 1.58], [0.65, 12.69, 8.22], [14.25, 12.68, 2.65], [1.81, 6.98, 12.93], [2.17, 1.71, 14.01], [10.95, 3.06, 1.34], [4.78, 6.84, 6.85], [2.02, 4.65, 1.31], [10.89, 9.79, 13.13], [1.9, 7.99, 2.29], [13.2, 5.8, 2.75], [9.22, 6.58, 12.2], [1.75, 5.26, 5.02], [14.36, 9.98, 14.26], [4.96, 9.54, 3.2], [7.86, 3.47, 13.71], [1.46, 8.36, 7.91]], "Si": [[12.58, 6.58, 4.82], [10.25, 11.77, 3.61], [8.03, 6.3, 8.17], [11.5, 9.28, 4.54], [2.74, 6.7, 0.6], [8.73, 2.6, 1.22], [1.08, 5.95, 2.96], [1.65, 0.47, 12.09], [6.82, 3.64, 8.55], [0.02, 3.79, 5.5], [5.7, 7.56, 2.31], [5.66, 13.4, 6.48], [10.61, 6.13, 10.38], [8.3, 11.94, 10.82]]}}, "density": {"method": "The volume that VASP's r²SCAN+rVV10 gave after the learned potential's quench.", "known_error": "It was about 4% under the measured density in 32 chalcogenide glasses and films.", "g_per_cm3": 4.21}, "thermal_conductivity": {"method": "Calculated by the harmonic theory of Allen and Feldman, in r²SCAN+rVV10 without spin, by our plane-wave PAW DFT code. That relaxed the cell's atoms again at its volume, to 0.003 eV/Å, and found its force constants by perturbation theory, at 300 eV and Γ. They were interpolated to 4×4×4 wavevectors. The long-ranged forces of the Born charges are left out in this cell, where the filled and empty levels at that k-point, which may be a defect's, lie within 0.5 eV, and the levels there are smeared by 0.05 eV. A mode's diffusivity sums its couplings to the others by the heat flux, and we gave that sum's delta function a Gaussian's standard deviation of 0.41 meV, which is four spacings of the lower half of the modes. The modes have Bose–Einstein statistics, and the structure is frozen at every temperature. Anharmonicity, the long free paths of sound waves, any electrons' heat and a film's interfaces are left out.", "known_error": "It usually reads low, and it failed its check on changes. For about 35 chalcogenide glasses and films at room temperature, it gave a median of about 0.75 of the measured value, and 0.6 to 1.15 for eight in ten. Most bulk selenides read about 0.7, as did Ge₂Sb₂Te₅, the best-measured film, while one laboratory's films and two Te-rich glasses mostly read high. It followed the changes among bulk Ge–Ga–Se glasses, but among like tellurides it did worse than assuming none. Other temperatures are unchecked, and many such glasses soften or crystallise below 600 K.", "cautions": ["Some of these results are doubtful; see the notes after them."], "at_300_k_w_per_m_k": 0.131, "along_x_y_and_z_at_300_k_w_per_m_k": [0.133, 0.157, 0.102], "by_temperature_w_per_m_k": {"100 K": 0.121, "150 K": 0.126, "200 K": 0.129, "250 K": 0.13, "300 K": 0.131, "400 K": 0.132, "500 K": 0.132, "600 K": 0.132}, "notes_on_the_results": {"cautions": ["In this cell, some interpolated modes away from Γ are imaginary, and are left out."]}}, "run_times": ["r²SCAN+rVV10 relaxation, perturbation theory and Allen–Feldman sums in our DFT code (97 atoms): 867 s on 16 vCPUs (AMD EPYC)."]}